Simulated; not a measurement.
{"formula": "V7Si", "space_group": "I4/mmm", "property": "plasma frequency and Fermi velocity", "method": {"name": "r²SCAN", "program": "The DFT code and BoltzTraP2 26.3.1", "known_error": "In our tests on 28 metals, its plasma frequencies missed the measured ones by 13% in the median and were mostly too high, most of all in the magnets Fe and FeSn, at 1.7 and 2.6 times the measured."}, "notes": ["BoltzTraP2 interpolated the bands from 980 irreducible k-points. The sums over the Fermi surface are at 300 K, without spin–orbit coupling. The plasma frequency is Drude's, unscreened. All electrons are taken to have one mean free path λ, which isn't calculated. Correlations that make electrons heavier are left out.", "These are the figures of the magnetic order that is given, and can change much with that order."], "caution": "The crystal's structure or ground state is in some doubt; see the notes after the results.", "structure": {"cell": {"a": 4.212, "c": 11.91}, "sites": [["V", "2a", 0, 0, 0], ["V", "4e", 0, 0, 0.2507], ["V", "8g", 0, 0.5, 0.128], ["Si", "2b", 0, 0, 0.5]], "relaxed_in": "r²SCAN", "starting_structure": "a calculated one from the Alexandria database"}, "values": {"plasma_frequency_eV": 3.37, "rms_fermi_velocity_1e5_m_per_s": 2.05, "resistivity_times_mean_free_path_1e-16_ohm_m2": 9.82, "lowest_plasma_frequency_eV": 2.79, "highest_plasma_frequency_eV": 3.63, "resistivity_times_mean_free_path_along_best_axis_1e-16_ohm_m2": 8.75, "resistivity_times_mean_free_path_along_worst_axis_1e-16_ohm_m2": 13.0}, "ground_state": {"method": "r²SCAN", "program": "dft", "energy_above_hull_meV_per_atom": null, "magnetic_order": "antiferromagnetic", "kind_of_order_is_decided_in_this_method": false}, "notes_on_the_results": {"notes": ["The plasma frequency is 3.63 eV in the ab plane and 2.79 along c, with a root mean square of 3.37. On their own k-mesh, these sums have 1.36 states per eV and atom at the Fermi level.", "The resistivity times λ is 8.75 × 10⁻¹⁶ Ω m² in the ab plane and 13.0 along c, with a harmonic mean of 9.82.", "The remaining notes are on the crystal's structure and ground state.", "The magnetic order is undecided, since the lowest states are too close to rank with confidence. DFT often gives a metal weak moments that the real one lacks, so this one's may not be real."]}, "run_times": {"this_property": ["r²SCAN single point with band energies, 6 runs (8 atoms, 864 k-points, spin-polarised): from 61 s (bands at 147 k-points) to 4.7 min (bands at 490 k-points) on 4 vCPUs (Intel Xeon), summing to 14 min.", "BoltzTraP2, band interpolation and Boltzmann transport, 3 runs (8 atoms, 16 bands): from 7 s (147 irreducible k-points) to 13 s (980 irreducible k-points) on 4 vCPUs (AMD EPYC), summing to 28 s.", "Together these used 56 vCPU-minutes."]}}